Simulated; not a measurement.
{"formula": "Cs4GeS4", "space_group": "P4_2/nmc", "property": "Bader charges", "method": {"name": "r²SCAN+rVV10, with Bader's analysis of the density", "program": "our DFT code", "known_error": "In our tests on over 100 crystals, our DFT code's and VASP's mean charges of an element differed by 0.01 e in the median, and by about 0.3 e at most, in perchlorates, where our DFT code's match a calculation with all the electrons."}, "notes": ["A Bader charge is not an oxidation state: in a salt it's usually smaller, and in an alloy it also counts how the atoms share the space.", "Our own script averages the atoms' charges, and gives any maximum of the density on a bond between two like atoms of a non-metal or metalloid to those atoms.", "The remaining notes are on the crystal's structure and ground state.", "The gap in r²SCAN+rVV10 is typically 20 to 30% too narrow, by our tests."], "caution": "The crystal's structure or ground state is in some doubt; see the notes after the results.", "structure": {"origin_choice": 2, "cell": {"a": 9.515, "c": 7.113}, "sites": [["Cs", "8g", 0.25, 0.0315, 0.597], ["Ge", "2a", 0.75, 0.25, 0.75], ["S", "8g", 0.25, 0.5546, 0.0767]], "relaxed_in": "r²SCAN+rVV10", "starting_structure": "a calculated one from the Alexandria database"}, "values": {"mean_charges_e": {"Cs": 0.8, "Ge": 1.39, "S": -1.14}, "mean_basin_volumes_Å3": {"Cs": 39.9, "Ge": 12.1, "S": 37.4}}, "ground_state": {"method": "r²SCAN+rVV10", "program": "our DFT code", "energy_above_hull_meV_per_atom": 16, "magnetic_order": "none"}, "notes_on_the_results": {"notes": ["The remaining notes are on the crystal's structure and ground state.", "The crystal lies 16 meV per atom above another structure of this formula, one built by analogy with a form of K₄GeS₄, in space group P-43n."]}, "run_times": {"this_property": ["Our DFT code, r²SCAN+rVV10 single point with Bader charges (18 atoms, 72 k-points): 56 s on 4 vCPUs (Intel Xeon)."]}}